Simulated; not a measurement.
{"material": "amorphous SiO₂/largely crystalline HfO₂ with an oxide layer of 50% Ca and 50% Sc", "family": "dipole layers between amorphous silica and largely crystalline hafnia", "design": {"dopant": "Sc", "codopant": "Ca", "share": 50}, "added_cations_1e14_per_cm2": {"Ca": 3.63, "Sc": 3.63}, "method": "Learned potentials made this structure. NEP89 quenched the two films, and PET-MAD relaxed them, and then, with every mass set to 25 u, melted the middle of the stack at 5000 K, held it at 3200 K for 4.5 ps, cooled it to 1400 K in 9 ps and then to 100 K, and relaxed it. r²SCAN at 500 eV (PAW, Γ point, dipole correction) then relaxed it for up to 12 steps, towards 0.12 eV/Å. Atoms tagged 0 stayed where the potentials put them, and those tagged 2 moved as one body. The undoped stacks' and crystalline oxides' values were calculated beforehand in the DFT code, with the same PAW files. A threshold shift is the vacuum step of a blank, which is the same stack with a layer of HfO₂, less this stack's.", "check_against_measurements": "This method missed its check: for six elements, differences between mean shifts were 0.32 V off, where 0.25 was allowed and predicting no change gives 0.44. That supports a large change's direction, and not its size. The other quantities are unchecked. No measured shift was compared for Ca. Measured with Sc alone, in other stacks: −0.05 V for a whole film of its oxide, with fixed charge taken out (Adachi et al., ECS Transactions 11(4), 157, 2007).", "limits": "There is no silicon channel, gate metal or fixed charge, and the layer was put at the interface by hand. The potentials have no explicit long-range electrostatics. PET-MAD's energies favour large dipoles more than r²SCAN's do, so it probably exaggerates differences between layers. The slab's free faces can set its gap. The melt's height is fixed by an assumed volume for each oxide, which the added thickness mostly repeats.", "note": "This is one small glass. Its step scatters from glass to glass by 0.6 to 1.2 V, depending on the layer, so only the mean of many is a prediction. A state's shares are as the DFT code divides it among the atoms, and another division would give other shares.", "zero_of_the_shifts": "The blank only adds HfO₂ to HfO₂, which should shift nothing, yet its vacuum step lies 0.26 ± 0.05 V from that of the stack with no layer, for an unknown cause. So the zero of these shifts is unsure by about that much, and those from the blank were mostly more negative than the measured ones.", "threshold_shift_of_all_cells_V": {"mean": -0.496, "standard_error": 0.076, "cells": 128, "mean_from_the_stack_with_no_layer": -0.231}, "r2SCAN": {"vacuum_step_hafnia_less_silica_eV": -1.187, "slab_gap_eV": 3.957, "highest_filled_state_shares": {"O": 0.93, "Si": 0.01, "Hf": 0.01, "Sc": 0.03, "Ca": 0.02}, "lowest_empty_state_shares": {"O": 0.39, "Si": 0.0, "Hf": 0.6, "Sc": 0.0, "Ca": 0.0}, "threshold_shift_V": -0.306, "largest_force_left_eV_per_angstrom": 0.093, "dopants": {"Ca": {"effective_coordination_number": 4.14, "oxygen_bond_angstrom": 2.385, "share_of_its_oxygens_on_Si": 0.47, "share_of_its_oxygens_on_Hf": 0.6}, "Sc": {"effective_coordination_number": 4.82, "oxygen_bond_angstrom": 2.061, "share_of_its_oxygens_on_Si": 0.48, "share_of_its_oxygens_on_Hf": 0.76}}, "Si_O_Si_bridges": 40, "oxygens_on_one_Si": 16, "O_O_bonds": 0}, "HSE06_on_that_structure": {"vacuum_step_hafnia_less_silica_eV": -1.331, "slab_gap_eV": 4.963}, "structure_from_the_learned_potentials": {"cell_angstrom": [10.5, 10.5, 29.0], "elements": "O Si Si O O Si Si O O Si O O Si O O O O O Si O O O O O O O O O Si O O Si O O O Si Si O O O Si O O O Si O O Si O O Si Si Si O Si O O O O Si O O Si Si Si O Si Si O O O O Hf Hf O Hf Hf O O O Hf Hf O O O O O O O O O O Hf O O O Hf Hf Hf O O O O O O Hf O Hf O O O O O O O O O Hf Hf Hf O O O Hf O O O Hf O O Hf Hf Hf O O Hf O O Hf O O Hf O Hf Sc O O Sc O O Sc O Ca Ca O O O O Sc O Ca Ca", "tags": "100010111110100100110000101010101110111100001000010111000110101000100110121112112212122212122221121221112221121211222221211111121211212222111122111111111111111111", "positions_angstrom": [[10.26, 0.251, 10.038], [2.773, 7.508, 6.274], [5.548, 6.995, 7.078], [3.584, 1.217, 8.019], [1.596, 1.892, 9.433], [3.217, 6.475, 8.785], [9.291, 4.518, 10.428], [1.092, 1.665, 11.978], [3.772, 0.405, 10.35], [4.218, 9.877, 11.511], [7.774, 2.625, 9.28], [2.497, 7.604, 7.874], [0.41, 1.69, 10.501], [8.548, 8.969, 6.116], [0.393, 4.509, 6.853], [6.643, 7.558, 16.111], [6.854, 7.806, 7.59], [10.115, 5.268, 9.216], [3.196, 1.672, 9.539], [5.738, 9.286, 11.311], [9.142, 8.653, 8.687], [6.147, 5.694, 6.317], [2.276, 0.732, 5.887], [8.913, 0.657, 7.653], [3.357, 4.99, 15.628], [10.33, 0.14, 5.509], [9.917, 2.999, 10.498], [8.212, 4.478, 7.56], [1.913, 7.726, 11.137], [4.796, 1.503, 5.737], [7.658, 4.933, 10.0], [2.027, 4.667, 6.807], [2.738, 6.59, 10.308], [1.093, 7.166, 12.41], [4.492, 5.197, 12.052], [0.05, 9.358, 9.107], [6.626, 3.716, 9.54], [3.132, 8.687, 11.579], [4.088, 0.12, 12.921], [6.874, 0.79, 12.56], [6.69, 4.342, 7.017], [7.545, 0.778, 5.393], [4.416, 7.71, 6.122], [2.776, 3.269, 6.397], [7.172, 10.148, 11.474], [5.593, 3.934, 8.16], [2.401, 5.958, 5.839], [9.656, 5.201, 7.668], [9.346, 6.672, 7.057], [8.444, 9.213, 11.886], [8.824, 0.057, 6.121], [0.885, 2.385, 13.433], [9.179, 0.972, 14.981], [0.857, 8.43, 10.128], [1.202, 10.078, 6.214], [2.55, 5.073, 8.295], [4.798, 6.534, 8.439], [9.171, 5.141, 11.896], [3.667, 3.054, 10.288], [6.364, 1.635, 6.15], [5.65, 3.399, 15.443], [6.475, 1.238, 7.732], [4.416, 3.996, 16.351], [3.366, 1.736, 6.504], [7.773, 1.135, 8.716], [0.888, 9.844, 7.805], [4.467, 3.629, 11.607], [8.456, 7.984, 7.382], [6.737, 3.186, 5.905], [6.007, 3.458, 11.001], [7.466, 0.171, 9.947], [1.851, 8.677, 5.621], [4.577, 10.181, 19.461], [4.566, 1.978, 23.181], [4.801, 0.465, 15.253], [4.656, 3.499, 19.28], [9.435, 0.992, 18.219], [2.814, 0.83, 23.605], [6.834, 7.144, 19.075], [3.594, 2.946, 17.285], [2.812, 9.896, 22.078], [6.318, 9.894, 22.076], [2.912, 4.211, 19.912], [4.565, 3.231, 21.599], [2.4, 0.24, 16.617], [6.317, 8.522, 23.546], [9.816, 8.52, 23.557], [8.076, 8.483, 21.595], [10.139, 1.137, 16.343], [2.813, 6.082, 23.607], [6.437, 9.86, 20.03], [4.565, 0.507, 21.79], [9.813, 4.641, 22.082], [8.065, 5.759, 21.786], [6.316, 0.829, 23.604], [9.079, 7.151, 13.884], [8.027, 5.468, 19.35], [4.565, 7.229, 23.178], [0.775, 7.927, 19.478], [1.057, 8.483, 21.595], [8.068, 3.233, 21.598], [0.686, 1.958, 18.696], [4.911, 9.202, 17.781], [4.756, 1.569, 19.172], [1.064, 0.51, 21.789], [2.812, 4.642, 22.085], [4.564, 5.756, 21.792], [0.993, 3.905, 19.319], [6.334, 4.483, 19.955], [6.317, 3.271, 23.552], [2.7, 9.43, 19.633], [8.067, 0.51, 21.786], [8.214, 9.874, 17.774], [9.863, 9.775, 19.831], [1.064, 3.232, 21.602], [2.811, 8.522, 23.546], [6.315, 6.081, 23.605], [8.067, 1.977, 23.18], [6.315, 4.643, 22.081], [1.815, 5.928, 16.901], [4.566, 8.481, 21.595], [9.874, 1.92, 13.868], [1.081, 9.771, 13.648], [2.813, 10.382, 14.494], [9.38, 7.188, 19.344], [8.536, 4.521, 14.901], [9.722, 4.517, 19.97], [8.067, 7.229, 23.177], [0.657, 6.15, 15.351], [9.811, 3.269, 23.556], [8.036, 8.767, 19.427], [9.909, 8.784, 13.187], [1.062, 7.23, 23.179], [1.266, 6.048, 18.96], [9.812, 6.077, 23.607], [9.815, 9.891, 22.08], [9.815, 0.826, 23.607], [1.063, 5.758, 21.791], [2.935, 8.888, 17.143], [8.188, 2.434, 17.933], [1.068, 8.163, 17.53], [7.56, 3.516, 16.272], [2.815, 3.272, 23.557], [1.064, 1.976, 23.184], [5.544, 1.556, 13.855], [8.954, 9.903, 14.651], [4.269, 2.784, 12.932], [1.701, 2.074, 16.728], [8.094, 5.158, 17.449], [3.508, 6.928, 17.502], [5.545, 6.932, 17.51], [1.021, 3.996, 13.346], [2.699, 5.627, 13.52], [6.551, 9.83, 16.07], [7.71, 1.617, 15.334], [1.157, 4.061, 17.305], [3.108, 8.54, 15.25], [5.297, 4.723, 17.567], [10.001, 5.335, 13.781], [1.9, 1.858, 14.61], [8.774, 6.91, 16.079], [6.852, 5.638, 12.108]]}, "structure_after_r2SCAN": {"cell_angstrom": [10.5, 10.5, 29.0], "elements": "O Si Si O O Si Si O O Si O O Si O O O O O Si O O O O O O O O O Si O O Si O O O Si Si O O O Si O O O Si O O Si O O Si Si Si O Si O O O O Si O O Si Si Si O Si Si O O O O Hf Hf O Hf Hf O O O Hf Hf O O O O O O O O O O Hf O O O Hf Hf Hf O O O O O O Hf O Hf O O O O O O O O O Hf Hf Hf O O O Hf O O O Hf O O Hf Hf Hf O O Hf O O Hf O O Hf O Hf Sc O O Sc O O Sc O Ca Ca O O O O Sc O Ca Ca", "tags": "100010111110100100110000101010101110111100001000010111000110101000100110121112112212122212122221121221112221121211222221211111121211212222111122111111111111111111", "positions_angstrom": [[10.22, 0.232, 10.016], [2.773, 7.508, 6.274], [5.548, 6.995, 7.078], [3.584, 1.217, 8.019], [1.548, 1.892, 9.363], [3.217, 6.475, 8.785], [9.275, 4.478, 10.395], [1.103, 1.54, 11.91], [3.581, 0.277, 10.283], [4.108, 9.798, 11.444], [7.814, 2.63, 9.246], [2.497, 7.604, 7.874], [0.392, 1.66, 10.455], [8.548, 8.969, 6.116], [0.393, 4.509, 6.853], [6.451, 7.174, 16.039], [6.854, 7.806, 7.59], [10.115, 5.268, 9.216], [3.138, 1.632, 9.524], [5.614, 9.215, 11.173], [9.142, 8.653, 8.687], [6.147, 5.694, 6.317], [2.276, 0.732, 5.887], [8.913, 0.657, 7.653], [3.15, 4.594, 15.555], [10.33, 0.14, 5.509], [9.918, 2.972, 10.495], [8.212, 4.478, 7.56], [1.85, 7.647, 11.145], [4.796, 1.503, 5.737], [7.627, 4.913, 10.01], [2.027, 4.667, 6.807], [2.731, 6.567, 10.304], [1.0, 6.998, 12.349], [4.542, 5.112, 12.01], [0.05, 9.358, 9.107], [6.622, 3.682, 9.532], [3.047, 8.597, 11.678], [3.99, 0.076, 12.836], [6.812, 0.59, 12.529], [6.69, 4.342, 7.017], [7.545, 0.778, 5.393], [4.416, 7.71, 6.122], [2.776, 3.269, 6.397], [7.082, 10.005, 11.388], [5.593, 3.934, 8.16], [2.401, 5.958, 5.839], [9.656, 5.201, 7.668], [9.346, 6.672, 7.057], [8.275, 8.942, 11.76], [8.824, 0.057, 6.121], [0.829, 2.175, 13.382], [9.046, 0.714, 14.813], [0.839, 8.416, 10.137], [1.202, 10.078, 6.214], [2.55, 5.073, 8.295], [4.798, 6.534, 8.439], [9.164, 5.084, 11.864], [3.634, 2.968, 10.316], [6.364, 1.635, 6.15], [5.485, 3.073, 15.419], [6.475, 1.238, 7.732], [4.22, 3.634, 16.301], [3.366, 1.736, 6.504], [7.773, 1.135, 8.716], [0.888, 9.844, 7.805], [4.51, 3.536, 11.598], [8.456, 7.984, 7.382], [6.737, 3.186, 5.905], [6.008, 3.287, 10.952], [7.439, 0.15, 9.926], [1.851, 8.677, 5.621], [4.387, 9.712, 19.374], [4.386, 1.37, 23.085], [4.689, 0.151, 15.174], [4.484, 3.018, 19.18], [9.239, 0.602, 18.062], [2.634, 0.221, 23.509], [6.649, 6.688, 19.004], [3.433, 2.533, 17.208], [2.632, 9.287, 21.982], [6.138, 9.286, 21.98], [2.733, 3.69, 19.828], [4.385, 2.623, 21.504], [2.229, -0.154, 16.469], [6.137, 7.913, 23.45], [9.635, 7.912, 23.462], [7.896, 7.875, 21.499], [9.966, 0.802, 16.208], [2.633, 5.474, 23.511], [6.23, 9.308, 19.929], [4.385, -0.102, 21.694], [9.633, 4.032, 21.986], [7.885, 5.151, 21.691], [6.136, 0.221, 23.508], [8.905, 6.902, 13.808], [7.845, 5.017, 19.282], [4.385, 6.62, 23.082], [0.615, 7.507, 19.362], [0.877, 7.874, 21.499], [7.887, 2.625, 21.502], [0.493, 1.516, 18.582], [4.706, 8.78, 17.657], [4.597, 1.085, 19.066], [0.884, -0.098, 21.693], [2.632, 4.034, 21.989], [4.384, 5.148, 21.696], [0.812, 3.459, 19.226], [6.177, 3.955, 19.856], [6.136, 2.662, 23.456], [2.512, 8.931, 19.575], [7.887, -0.099, 21.69], [8.056, 9.449, 17.677], [9.711, 9.239, 19.759], [0.884, 2.623, 21.506], [2.631, 7.914, 23.45], [6.135, 5.473, 23.509], [7.887, 1.368, 23.084], [6.135, 4.035, 21.986], [1.62, 5.516, 16.845], [4.386, 7.873, 21.499], [9.803, 1.694, 13.764], [0.917, 9.54, 13.56], [2.696, 10.092, 14.362], [9.207, 6.72, 19.18], [8.344, 4.262, 14.798], [9.529, 4.015, 19.869], [7.886, 6.62, 23.082], [0.423, 5.847, 15.352], [9.631, 2.66, 23.46], [7.88, 8.299, 19.324], [9.768, 8.514, 13.068], [0.882, 6.621, 23.083], [1.11, 5.604, 18.889], [9.632, 5.469, 23.511], [9.635, 9.282, 21.984], [9.635, 0.217, 23.511], [0.882, 5.149, 21.695], [2.762, 8.481, 16.943], [8.004, 2.033, 17.789], [0.918, 7.746, 17.415], [7.399, 3.195, 16.154], [2.635, 2.663, 23.461], [0.884, 1.367, 23.088], [5.452, 1.335, 13.824], [8.799, 9.657, 14.468], [4.283, 2.712, 12.929], [1.526, 1.681, 16.64], [7.905, 4.76, 17.373], [3.313, 6.54, 17.341], [5.343, 6.555, 17.45], [0.945, 3.787, 13.337], [2.673, 5.407, 13.435], [6.37, 9.45, 15.979], [7.583, 1.362, 15.16], [0.962, 3.636, 17.214], [3.008, 8.213, 15.045], [5.044, 4.378, 17.538], [9.88, 5.05, 13.772], [1.818, 1.592, 14.546], [8.596, 6.558, 16.043], [6.938, 5.77, 12.145]]}, "run_times": ["melt and quench of 2 cells with the learned potential PET-MAD, 64 runs (162 atoms): 2,606 to 8,072 s each on 4 vCPUs (AMD EPYC, Intel Xeon).", "r²SCAN relaxation, 128 runs (162 atoms): 84 to 991 s each on 16 vCPUs (AMD EPYC, Intel Xeon).", "HSE06 single point, 4 runs (162 atoms): 425 to 813 s each on 16 vCPUs (AMD EPYC, Intel Xeon)."]}